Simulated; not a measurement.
{"formula": "Sr2Cu3AgAs4", "space_group": "P-4m2", "property": "electric field gradients and quadrupole couplings", "method": {"name": "r²SCAN", "program": "dft", "known_error": "In our tests on 74 crystals, 83 quadrupole couplings of various elements lay typically 10% from the measured ones, and within 25% four times in five, though small ones can be far off."}, "notes": ["The gradients are for atoms at rest. Vzz is the tensor's principal value of largest size. A coupling is the size of eQVzz/h, for the isotope's tabulated quadrupole moment Q (Stone, IAEA, INDC(NDS)-0833, 2021). A site's number counts its element's sites in the structure's order."], "caution": "Some of these results are doubtful; see the notes after them.", "values": {"sites": {"Sr": {"Vzz_1e21_V_per_m2": 1.43, "asymmetry": 0.01, "isotope": "87Sr", "quadrupole_coupling_size_MHz": 10.6, "highest_NQR_line_MHz": 1.76}, "Cu1": {"Vzz_1e21_V_per_m2": 0.64, "asymmetry": 0.0, "Vzz_axis": "along c", "isotope": "63Cu", "quadrupole_coupling_size_MHz": 3.4, "highest_NQR_line_MHz": 1.7}, "Cu2": {"Vzz_1e21_V_per_m2": -2.72, "asymmetry": 0.01, "Vzz_axis": "along c (towards a neighbouring As)", "isotope": "63Cu", "quadrupole_coupling_size_MHz": 14.5, "highest_NQR_line_MHz": 7.23}, "Ag": {"Vzz_1e21_V_per_m2": 0.28, "asymmetry": 0.0}, "As1": {"Vzz_1e21_V_per_m2": -20.0, "asymmetry": 0.0, "isotope": "75As", "quadrupole_coupling_size_MHz": 151, "highest_NQR_line_MHz": 75.3}, "As2": {"Vzz_1e21_V_per_m2": -19.8, "asymmetry": 0.0, "isotope": "75As", "quadrupole_coupling_size_MHz": 149, "highest_NQR_line_MHz": 74.6}, "As3": {"Vzz_1e21_V_per_m2": 0.69, "asymmetry": 0.57, "isotope": "75As", "quadrupole_coupling_size_MHz": 5.18, "highest_NQR_line_MHz": 2.72}}}, "structure": {"cell": {"a": 4.36, "c": 10.239}, "sites": [["Sr", "2g", 0, 0.5, 0.2518], ["Cu", "1a", 0, 0, 0], ["Cu", "2g", 0, 0.5, 0.6194], ["Ag", "1b", 0.5, 0.5, 0], ["As", "1c", 0.5, 0.5, 0.5], ["As", "1d", 0, 0, 0.5], ["As", "2g", 0, 0.5, 0.8567]], "relaxed_in": "r²SCAN", "starting_structure": "a calculated one from the Alexandria database"}, "ground_state": {"method": "r²SCAN", "program": "dft", "energy_above_hull_meV_per_atom": 16, "magnetic_order": "none"}, "notes_on_the_results": {"notes": ["By Löwdin's projections, Cu1's d orbitals hold 9.77 electrons, and dxy + dx²−y² − (dxz + dyz)/2 − dz² is +0.03, with z along the axis of Vzz; Cu2's d orbitals hold 9.69 electrons, and dxy + dx²−y² − (dxz + dyz)/2 − dz² is −0.02, with z along the axis of Vzz. These counts move charge from anions to cations, so they compare only between sites with like neighbours, and to about 0.03 electron. A positive imbalance makes Vzz more positive, but uneven p orbitals, which aren't counted, often outweigh it.", "At Sr, Ag, As1, As2 and As3, a coarser mesh of k-points may change the gradient by up to a quarter, or by 0.04 × 10²¹ V/m² where it is small."]}, "run_times": {"this_property": ["r²SCAN single point with electric field gradients (10 atoms, 2,028 k-points): 44 s on 16 vCPUs (AMD EPYC).", "r²SCAN single point with electric field gradients (10 atoms, 968 k-points): 74 s on 4 vCPUs (AMD EPYC).", "r²SCAN single point (10 atoms, 432 k-points): 49 s on 4 vCPUs (AMD EPYC).", "Together these used 20 vCPU-minutes."]}}